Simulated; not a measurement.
{"formula": "YFeCo3B", "space_group": "P6/mmm", "property": "plasma frequency and Fermi velocity", "method": {"name": "r²SCAN", "program": "The DFT code and BoltzTraP2 26.3.1", "known_error": "In our tests on 28 metals, its plasma frequencies missed the measured ones by 13% in the median and were mostly too high, most of all in the magnets Fe and FeSn, at 1.7 and 2.6 times the measured."}, "notes": ["BoltzTraP2 interpolated the bands from 1016 irreducible k-points. The sums over the Fermi surface are at 300 K, without spin–orbit coupling. The plasma frequency is Drude's, unscreened. All electrons are taken to have one mean free path λ, which isn't calculated. Correlations that make electrons heavier are left out.", "These are the figures of the magnetic order that is given, and can change much with that order.", "The remaining notes are on the crystal's structure and ground state.", "r²SCAN puts the magnetic metals Cr, Fe and Co too low in energy beside many of their compounds, so one that has been made can seem unstable, most of all where that element is among its competing phases.", "r²SCAN can give a metal moments that are too large, or that the real one lacks, and can choose the wrong order."], "values": {"plasma_frequency_eV": 2.43, "rms_fermi_velocity_1e5_m_per_s": 2.06, "resistivity_times_mean_free_path_1e-16_ohm_m2": 20.6, "lowest_plasma_frequency_eV": 2.4, "highest_plasma_frequency_eV": 2.48, "resistivity_times_mean_free_path_along_best_axis_1e-16_ohm_m2": 20.5, "resistivity_times_mean_free_path_along_worst_axis_1e-16_ohm_m2": 20.8}, "structure": {"cell": {"a": 5.061, "c": 6.804}, "sites": [["Y", "1a", 0, 0, 0], ["Y", "1b", 0, 0, 0.5], ["Fe", "2c", "1/3", "2/3", 0], ["Co", "6i", 0.5, 0, 0.2869], ["B", "2d", "1/3", "2/3", 0.5]], "relaxed_in": "r²SCAN", "starting_structure": "a calculated one from the Materials Project"}, "ground_state": {"method": "r²SCAN", "program": "dft", "energy_above_hull_meV_per_atom": 74, "magnetic_order": "antiferromagnetic"}, "notes_on_the_results": {"notes": ["The plasma frequency is 2.40 eV in the ab plane and 2.48 along c, with a root mean square of 2.43.", "The resistivity times λ is 20.5 × 10⁻¹⁶ Ω m² in the ab plane and 20.8 along c, with a harmonic mean of 20.6."]}, "run_times": {"this_property": ["r²SCAN single point with band energies, 17 runs (24 atoms, 400 k-points, spin-polarised): from 35 s (bands at 36 k-points) to 84 s (bands at 160 k-points) on 16 vCPUs (AMD EPYC), summing to 17 min.", "BoltzTraP2, band interpolation and Boltzmann transport, 5 runs (24 atoms): from 6 s (26 bands, 36 irreducible k-points) to 31 s (28 bands, 1,016 irreducible k-points) on 4 vCPUs (AMD EPYC), summing to 61 s.", "Together these used 4.6 vCPU-hours."]}}